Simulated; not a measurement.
{"material": "amorphous SiO₂/largely crystalline HfO₂ with an oxide layer of 75% Nb and 25% Sc", "family": "dipole layers between amorphous silica and largely crystalline hafnia", "design": {"dopant": "Sc", "codopant": "Nb", "share": 75}, "added_cations_1e14_per_cm2": {"Nb": 5.44, "Sc": 1.81}, "method": "Learned potentials made this structure. NEP89 quenched the two films, and PET-MAD relaxed them, and then, with every mass set to 25 u, melted the middle of the stack at 5000 K, held it at 3200 K for 4.5 ps, cooled it to 1400 K in 9 ps and then to 100 K, and relaxed it. r²SCAN at 500 eV (PAW, Γ point, dipole correction) then relaxed it for up to 12 steps, towards 0.12 eV/Å. Atoms tagged 0 stayed where the potentials put them, and those tagged 2 moved as one body. The undoped stacks' and crystalline oxides' values were calculated beforehand in the DFT code, with the same PAW files. A threshold shift is the vacuum step of a blank, which is the same stack with a layer of HfO₂, less this stack's.", "check_against_measurements": "This method missed its check: for six elements, differences between mean shifts were 0.32 V off, where 0.25 was allowed and predicting no change gives 0.44. That supports a large change's direction, and not its size. The other quantities are unchecked. No measured shift was compared for Nb. Measured with Sc alone, in other stacks: −0.05 V for a whole film of its oxide, with fixed charge taken out (Adachi et al., ECS Transactions 11(4), 157, 2007).", "limits": "There is no silicon channel, gate metal or fixed charge, and the layer was put at the interface by hand. The potentials have no explicit long-range electrostatics. PET-MAD's energies favour large dipoles more than r²SCAN's do, so it probably exaggerates differences between layers. The slab's free faces can set its gap. The melt's height is fixed by an assumed volume for each oxide, which the added thickness mostly repeats.", "note": "This is one small glass. Its step scatters from glass to glass by 0.6 to 1.2 V, depending on the layer, so only the mean of many is a prediction. A state's shares are as the DFT code divides it among the atoms, and another division would give other shares.", "zero_of_the_shifts": "The blank only adds HfO₂ to HfO₂, which should shift nothing, yet its vacuum step lies 0.26 ± 0.05 V from that of the stack with no layer, for an unknown cause. So the zero of these shifts is unsure by about that much, and those from the blank were mostly more negative than the measured ones. This layer's mean shift is negative from the blank and positive from the stack with no layer, so the calculation doesn't show which way it moves a threshold.", "threshold_shift_of_all_cells_V": {"mean": -0.205, "standard_error": 0.066, "cells": 126, "mean_from_the_stack_with_no_layer": 0.056}, "r2SCAN": {"vacuum_step_hafnia_less_silica_eV": -1.07, "slab_gap_eV": 2.51, "highest_filled_state_shares": {"Si": 0.0, "O": 0.96, "Hf": 0.04, "Nb": 0.0, "Sc": 0.0}, "lowest_empty_state_shares": {"Si": 0.0, "O": 0.33, "Hf": 0.03, "Nb": 0.62, "Sc": 0.02}, "threshold_shift_V": -0.714, "largest_force_left_eV_per_angstrom": 0.109, "dopants": {"Nb": {"effective_coordination_number": 5.41, "oxygen_bond_angstrom": 1.977, "share_of_its_oxygens_on_Si": 0.19, "share_of_its_oxygens_on_Hf": 0.74}, "Sc": {"effective_coordination_number": 5.26, "oxygen_bond_angstrom": 2.135, "share_of_its_oxygens_on_Si": 0.09, "share_of_its_oxygens_on_Hf": 0.91}}, "Si_O_Si_bridges": 43, "oxygens_on_one_Si": 10, "O_O_bonds": 0}, "structure_from_the_learned_potentials": {"cell_angstrom": [10.5, 10.5, 30.0], "elements": "Si Si Si O O Si O Si O O O O O Si O Si O Si O O O Si O O Si O O O O O Si Si Si O Si Si O Si O O O O Si O Si O O O O O Si Si O O O Si Si O O O Si O O Si O O O O O O O O O O Hf O Hf Hf Hf O O Hf O O O O O O Hf Hf O Hf Hf O O Hf Hf O O Hf Hf Hf O O O Hf O Hf O Hf Hf O O O O O Hf O O Hf O O O O O O O O O O Hf O O O O O Hf O O Hf O O O Hf O O O O O Nb O O O O O Nb O Sc Sc O O O O Nb Nb O O Nb O Nb", "tags": "01111111100001010101110111110010001100111110011111000000000100001001011121112222112112211221212212122121211122121112112211112121121122212122222111111111111111111111111111", "positions_angstrom": [[6.223, 4.49, 6.767], [6.319, 4.238, 9.947], [9.888, 1.829, 13.684], [4.885, 2.134, 12.748], [7.544, 9.511, 13.517], [1.117, 5.749, 10.898], [0.989, 5.003, 9.483], [7.871, 8.406, 14.667], [0.548, 4.962, 12.194], [4.187, 0.811, 6.116], [7.568, 8.087, 6.218], [6.368, 3.982, 8.295], [7.666, 4.291, 6.019], [3.654, 7.172, 11.333], [9.73, 7.758, 7.699], [4.313, 0.733, 12.211], [4.166, 2.169, 8.31], [8.635, 2.452, 10.807], [9.373, 4.705, 7.953], [5.141, 4.214, 16.282], [2.84, 0.459, 12.784], [1.474, 10.16, 13.067], [4.89, 8.663, 6.571], [8.811, 1.367, 14.777], [6.68, 9.47, 12.159], [6.984, 5.714, 10.141], [6.798, 8.08, 11.334], [9.134, 1.909, 12.242], [3.679, 10.112, 8.41], [10.27, 10.38, 7.427], [7.523, 0.184, 9.493], [9.988, 9.17, 8.44], [6.169, 7.696, 7.027], [6.127, 0.39, 8.592], [6.306, 7.171, 10.089], [4.682, 3.726, 12.441], [9.416, 6.224, 5.67], [9.2, 7.764, 6.164], [7.22, 3.21, 10.823], [0.479, 0.65, 13.788], [0.725, 9.695, 11.705], [0.459, 7.234, 10.833], [1.25, 8.631, 10.599], [8.571, 9.499, 9.118], [10.389, 3.931, 8.966], [4.731, 6.948, 10.195], [8.507, 1.463, 9.525], [5.702, 4.546, 13.372], [2.822, 8.508, 10.93], [7.109, 0.076, 11.063], [9.216, 4.729, 6.323], [3.746, 9.859, 6.79], [6.428, 7.874, 8.65], [5.076, 3.48, 6.161], [2.205, 9.547, 6.249], [0.645, 10.102, 6.093], [0.906, 2.618, 6.424], [0.977, 9.071, 9.061], [0.717, 1.18, 5.622], [4.921, 4.079, 10.837], [3.995, 2.358, 6.69], [5.842, 6.102, 6.729], [2.51, 2.918, 6.298], [4.596, 0.791, 9.073], [4.285, 0.877, 10.614], [0.59, 2.769, 8.044], [10.373, 3.712, 5.747], [9.775, 3.464, 10.343], [10.183, 8.895, 5.398], [5.188, 9.937, 12.626], [2.4, 7.128, 16.258], [3.122, 4.0, 13.008], [9.684, 4.633, 22.779], [0.04, 5.741, 15.133], [8.075, 2.254, 16.321], [1.079, 5.849, 20.86], [0.935, 0.498, 23.072], [6.184, 8.407, 24.169], [2.68, 3.16, 24.172], [6.184, 9.881, 22.78], [2.068, 0.811, 18.418], [9.821, 1.482, 20.346], [6.183, 1.908, 22.587], [1.643, 8.562, 19.597], [9.083, 8.206, 19.265], [4.432, 1.864, 24.544], [0.934, 1.869, 24.545], [4.405, 0.631, 20.961], [6.105, 1.562, 20.51], [9.683, 3.162, 24.172], [2.685, 9.883, 22.786], [6.477, 5.376, 14.995], [6.18, 3.159, 24.171], [7.905, 0.775, 20.869], [0.934, 7.117, 24.545], [9.687, 8.411, 24.174], [0.066, 9.124, 18.45], [2.684, 1.911, 22.586], [3.268, 6.156, 18.537], [4.433, 0.497, 23.071], [4.431, 5.745, 23.065], [3.603, 7.767, 14.583], [6.187, 7.157, 22.582], [4.498, 5.996, 20.919], [7.929, 1.864, 24.543], [7.852, 7.451, 17.922], [6.252, 1.255, 16.291], [2.815, 10.238, 20.071], [7.934, 7.114, 24.538], [0.933, 5.75, 23.069], [2.759, 6.925, 20.347], [0.93, 4.311, 24.598], [5.857, 3.5, 20.286], [0.712, 2.902, 19.703], [3.524, 1.525, 16.318], [4.432, 4.305, 24.593], [9.518, 4.968, 16.652], [7.997, 3.948, 15.36], [9.69, 1.913, 22.588], [2.684, 8.409, 24.172], [10.125, 7.496, 17.053], [6.932, 3.291, 17.884], [4.235, 9.402, 15.726], [0.988, 0.414, 20.908], [7.932, 4.306, 24.594], [4.735, 6.462, 15.663], [9.686, 9.883, 22.785], [7.557, 5.851, 20.923], [5.439, 1.198, 18.626], [6.183, 4.63, 22.78], [10.382, 4.728, 19.761], [9.516, 8.281, 14.605], [4.435, 7.112, 24.538], [2.682, 7.16, 22.585], [9.694, 7.163, 22.586], [4.114, 8.491, 20.517], [7.932, 5.745, 23.067], [6.426, 8.692, 18.801], [2.68, 4.633, 22.783], [7.933, 0.495, 23.072], [4.436, 9.554, 24.596], [7.932, 9.555, 24.597], [0.936, 9.559, 24.602], [5.864, 7.382, 20.469], [1.121, 9.5, 16.605], [7.084, 7.089, 14.177], [1.958, 6.518, 13.95], [8.863, 5.494, 18.585], [6.347, 6.175, 18.782], [2.844, 10.327, 16.8], [9.848, 2.953, 17.048], [3.867, 9.652, 18.197], [0.77, 4.846, 17.984], [7.415, 8.828, 16.242], [0.266, 3.161, 14.081], [0.62, 7.597, 15.365], [2.285, 4.395, 15.774], [1.436, 2.872, 17.823], [5.802, 9.888, 17.28], [2.686, 5.913, 11.183], [9.73, 0.423, 18.676], [7.83, 6.115, 16.419], [4.285, 7.339, 12.8], [7.199, 4.55, 19.552], [5.018, 2.559, 17.284], [8.734, 3.418, 20.135], [1.838, 8.966, 14.149], [1.517, 4.626, 13.804], [3.464, 3.508, 18.0], [3.459, 5.401, 16.839]]}, "structure_after_r2SCAN": {"cell_angstrom": [10.5, 10.5, 30.0], "elements": "Si Si Si O O Si O Si O O O O O Si O Si O Si O O O Si O O Si O O O O O Si Si Si O Si Si O Si O O O O Si O Si O O O O O Si Si O O O Si Si O O O Si O O Si O O O O O O O O O O Hf O Hf Hf Hf O O Hf O O O O O O Hf Hf O Hf Hf O O Hf Hf O O Hf Hf Hf O O O Hf O Hf O Hf Hf O O O O O Hf O O Hf O O O O O O O O O O Hf O O O O O Hf O O Hf O O O Hf O O O O O Nb O O O O O Nb O Sc Sc O O O O Nb Nb O O Nb O Nb", "tags": "01111111100001010101110111110010001100111110011111000000000100001001011121112222112112211221212212122121211122121112112211112121121122212122222111111111111111111111111111", "positions_angstrom": [[6.223, 4.49, 6.767], [6.266, 4.217, 9.938], [9.792, 1.761, 13.612], [4.796, 2.134, 12.746], [7.464, 9.457, 13.511], [1.069, 5.768, 10.859], [0.988, 5.007, 9.452], [7.721, 8.3, 14.626], [0.439, 4.974, 12.116], [4.187, 0.811, 6.116], [7.568, 8.087, 6.218], [6.368, 3.982, 8.295], [7.666, 4.291, 6.019], [3.61, 7.179, 11.306], [9.73, 7.758, 7.699], [4.256, 0.723, 12.198], [4.166, 2.169, 8.31], [8.595, 2.446, 10.754], [9.373, 4.705, 7.953], [4.964, 4.029, 16.132], [2.777, 0.451, 12.752], [1.431, 10.145, 13.084], [4.89, 8.663, 6.571], [8.678, 1.275, 14.651], [6.632, 9.461, 12.136], [6.911, 5.694, 10.168], [6.751, 8.071, 11.317], [9.104, 1.829, 12.15], [3.679, 10.112, 8.41], [10.27, 10.38, 7.427], [7.515, 0.176, 9.482], [9.988, 9.17, 8.44], [6.169, 7.696, 7.027], [6.127, 0.39, 8.592], [6.261, 7.162, 10.078], [4.54, 3.699, 12.36], [9.416, 6.224, 5.67], [9.2, 7.764, 6.164], [7.177, 3.195, 10.814], [0.428, 0.636, 13.805], [0.667, 9.664, 11.734], [0.408, 7.246, 10.8], [1.216, 8.639, 10.606], [8.571, 9.499, 9.118], [10.389, 3.931, 8.966], [4.68, 6.968, 10.16], [8.467, 1.474, 9.466], [5.547, 4.566, 13.252], [2.783, 8.525, 10.937], [7.105, 0.063, 11.052], [9.216, 4.729, 6.323], [3.746, 9.859, 6.79], [6.428, 7.874, 8.65], [5.076, 3.48, 6.161], [2.205, 9.547, 6.249], [0.645, 10.102, 6.093], [0.906, 2.618, 6.424], [0.977, 9.071, 9.061], [0.717, 1.18, 5.622], [4.833, 4.019, 10.758], [3.995, 2.358, 6.69], [5.842, 6.102, 6.729], [2.51, 2.918, 6.298], [4.596, 0.791, 9.073], [4.262, 0.881, 10.604], [0.59, 2.769, 8.044], [10.373, 3.712, 5.747], [9.738, 3.465, 10.322], [10.183, 8.895, 5.398], [5.143, 9.935, 12.592], [2.267, 6.994, 16.206], [2.976, 3.968, 12.902], [9.356, 4.377, 22.631], [-0.091, 5.612, 15.035], [7.878, 2.091, 16.194], [0.767, 5.597, 20.732], [0.607, 0.242, 22.924], [5.856, 8.151, 24.021], [2.352, 2.904, 24.024], [5.856, 9.624, 22.632], [1.726, 0.539, 18.267], [9.494, 1.251, 20.206], [5.856, 1.652, 22.439], [1.348, 8.309, 19.473], [8.813, 8.025, 19.153], [4.104, 1.608, 24.396], [0.606, 1.612, 24.396], [4.093, 0.4, 20.799], [5.791, 1.32, 20.369], [9.356, 2.906, 24.024], [2.357, 9.627, 22.638], [6.321, 5.279, 14.906], [5.853, 2.903, 24.023], [7.584, 0.532, 20.734], [0.606, 6.86, 24.397], [9.359, 8.155, 24.025], [-0.211, 8.968, 18.358], [2.356, 1.655, 22.438], [3.03, 5.926, 18.453], [4.106, 0.241, 22.923], [4.104, 5.489, 22.917], [3.492, 7.634, 14.549], [5.859, 6.901, 22.434], [4.175, 5.744, 20.788], [7.602, 1.608, 24.395], [7.591, 7.241, 17.844], [5.994, 1.13, 16.086], [2.524, 9.976, 19.929], [7.607, 6.858, 24.39], [0.605, 5.494, 22.921], [2.433, 6.69, 20.237], [0.602, 4.055, 24.45], [5.56, 3.26, 20.117], [0.421, 2.657, 19.586], [3.213, 1.312, 16.205], [4.104, 4.049, 24.445], [9.356, 4.818, 16.528], [7.803, 3.809, 15.279], [9.362, 1.657, 22.44], [2.357, 8.153, 24.023], [9.989, 7.256, 17.001], [6.696, 3.096, 17.749], [4.11, 9.237, 15.7], [0.63, 0.133, 20.732], [7.604, 4.05, 24.446], [4.608, 6.322, 15.635], [9.358, 9.627, 22.637], [7.232, 5.633, 20.773], [5.248, 0.982, 18.443], [5.855, 4.374, 22.631], [10.092, 4.481, 19.632], [9.366, 8.131, 14.555], [4.107, 6.856, 24.39], [2.355, 6.904, 22.437], [9.366, 6.906, 22.438], [3.798, 8.247, 20.394], [7.605, 5.489, 22.919], [6.118, 8.439, 18.689], [2.353, 4.377, 22.635], [7.606, 0.239, 22.924], [4.108, 9.298, 24.448], [7.604, 9.299, 24.449], [0.608, 9.303, 24.454], [5.541, 7.113, 20.331], [0.808, 9.299, 16.507], [6.878, 7.029, 14.111], [1.804, 6.512, 13.866], [8.6, 5.269, 18.458], [6.057, 5.922, 18.613], [2.571, 10.123, 16.648], [9.654, 2.77, 16.915], [3.589, 9.491, 18.099], [0.545, 4.623, 17.889], [7.27, 8.7, 16.2], [0.101, 3.132, 13.993], [0.47, 7.495, 15.326], [2.145, 4.314, 15.625], [1.187, 2.639, 17.742], [5.549, 9.712, 17.208], [2.632, 5.928, 11.16], [9.355, 0.25, 18.504], [7.706, 6.01, 16.27], [4.226, 7.316, 12.777], [6.909, 4.309, 19.404], [4.815, 2.376, 17.091], [8.439, 3.19, 20.016], [1.804, 8.982, 14.201], [1.362, 4.583, 13.727], [3.246, 3.298, 17.825], [3.296, 5.246, 16.756]]}, "run_times": ["melt and quench of 2 cells with the learned potential PET-MAD, 64 runs (170 atoms): 2,147 to 6,907 s each on 4 vCPUs (AMD EPYC, Intel Xeon).", "r²SCAN relaxation, 126 runs (170 atoms): 148 to 974 s each on 16 vCPUs (AMD EPYC, Intel Xeon).", "HSE06 single point, 4 runs (170 atoms): 543 to 800 s each on 16 vCPUs (AMD EPYC, Intel Xeon)."]}